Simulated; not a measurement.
{"formula": "Ag2Zn2Al3", "space_group": "P2_1/c", "property": "plasma frequency and Fermi velocity", "method": {"name": "r²SCAN", "program": "The DFT code and BoltzTraP2 26.3.1", "known_error": "In our tests on 28 metals, its plasma frequencies missed the measured ones by 13% in the median and were mostly too high, most of all in the magnets Fe and FeSn, at 1.7 and 2.6 times the measured."}, "notes": ["BoltzTraP2 interpolated the bands from 1796 irreducible k-points. The sums over the Fermi surface are at 300 K, without spin–orbit coupling. The plasma frequency is Drude's, unscreened. All electrons are taken to have one mean free path λ, which isn't calculated. Correlations that make electrons heavier are left out."], "values": {"plasma_frequency_eV": 5.28, "rms_fermi_velocity_1e5_m_per_s": 7.69, "resistivity_times_mean_free_path_1e-16_ohm_m2": 14.7, "lowest_plasma_frequency_eV": 4.85, "highest_plasma_frequency_eV": 5.87, "resistivity_times_mean_free_path_along_best_axis_1e-16_ohm_m2": 12.3, "resistivity_times_mean_free_path_along_worst_axis_1e-16_ohm_m2": 16.9}, "structure": {"cell": {"a": 5.303, "b": 4.685, "c": 9.465, "beta": 90.81}, "sites": [["Ag", "4e", 0.3851, 0.1869, 0.1766], ["Zn", "4e", 0.1226, 0.6896, 0.2249], ["Al", "2a", 0, 0, 0], ["Al", "4e", 0.2579, 0.5013, 0.9503]], "relaxed_in": "r²SCAN", "starting_structure": "a calculated one from the Alexandria database"}, "ground_state": {"method": "r²SCAN", "program": "dft", "energy_above_hull_meV_per_atom": 105, "magnetic_order": "none"}, "notes_on_the_results": {"notes": ["The plasma frequency is 5.87 eV at 14° from c, 5.04 along b and 4.85 at 14° from the normal to the bc plane, with a root mean square of 5.28. On their own k-mesh, these sums have 0.30 states per eV and atom at the Fermi level.", "The resistivity times λ is 12.3 × 10⁻¹⁶ Ω m² at 17° from c, 15.7 along b and 16.9 at 17° from the normal to the bc plane, with a harmonic mean of 14.7."]}, "run_times": {"this_property": ["r²SCAN single point with band energies, 8 runs (14 atoms, 180 k-points): from 14 s (bands at 320 k-points) to 47 s (bands at 898 k-points) on 16 vCPUs (Intel Xeon), summing to 3.7 min.", "BoltzTraP2, band interpolation and Boltzmann transport, 4 runs (14 atoms, 6 bands): from 9 s (95 irreducible k-points) to 24 s (1,796 irreducible k-points) on 4 vCPUs (AMD EPYC), summing to 55 s.", "Together these used 62 vCPU-minutes."]}}